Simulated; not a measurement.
{"formula": "Fe3Al2Si3O12", "space_group": "Ia-3d", "property": "magnetic order and moments", "units": {"net spin moment": "μB per formula unit", "spin moment of Fe": "μB"}, "notes": ["An atom's calculated moment is the spin within a sphere whose radius is about 0.4 of its shortest bond. That isn't what is measured: in an ionic crystal it leaves out part of the ion's spin, a tenth in one test. So no difference from a measured moment is worked out.", "The measured volume is a single paper's, mostly at room temperature, and other papers' can differ from it by 1 or 2%.", "A ground state's magnetic order is among collinear orders.", "A ground state's net spin moment is of the spins alone.", "A ground state's spin moment of Fe is of the spin within an atomic sphere.", "A hybrid's magnetic order is among a few collinear orders from r²SCAN's search.", "The starting structure is a measured one from the Crystallography Open Database, with 80 atoms in the primitive cell.", "The ground states with a U are in r²SCAN+U (U = 2.5 eV on Fe) and PBE+U (U = 3.5 eV on Fe).", "Each ground state has the lowest of a few collinear magnetic orders, which needn't be the real crystal's.", "A method without structure_from relaxed the crystal itself. Its time sums all of its runs on this crystal, with any search of magnetic orders. A method with structure_from starts from that ground state, whose runs its time leaves out, and so does one with relaxed_again_from, which then relaxes the crystal by its own method. Runs on elements and free atoms, which many crystals share, are mostly left out too. Machines differ, so like runs' times can differ severalfold. K-points are counted before symmetry."], "notes_on_several_methods": [{"methods": ["LDA", "AM05", "PBEsol", "optB86b-vdW", "optB88-vdW", "rev-vdW-DF2", "rVV10", "vdW-DF-cx", "vdW-DF3-opt2"], "note": "The ground state's runs didn't search the filling of the open d or f shell, so a state of lower energy, perhaps with a gap, may have been missed."}], "caution": "Some of these results are doubtful; see the notes after them.", "calculated": {"the local density approximation": [{"method": "LDA", "program": "our DFT code", "qualified_as": {"net spin moment": "in its own antiferromagnetic order"}, "values": {"magnetic order": "antiferromagnetic", "net spin moment": 0.0, "spin moment of Fe": 3.4}, "volume_above_measured_percent": -4.4, "vCPU_hours": 8.8, "longest_run": "Our DFT code, LDA single point (80 atoms, 3×3×3 k-mesh, spin-polarised, light settings): 3.5 min on 16 vCPUs (AMD EPYC)"}], "GGAs": [{"method": "AM05", "program": "VASP 6.6.1", "qualified_as": {"magnetic order": "undecided", "net spin moment": "in its own antiferromagnetic order"}, "values": {"magnetic order": "antiferromagnetic", "net spin moment": 0.0, "spin moment of Fe": 3.44}, "volume_above_measured_percent": -0.6}, {"method": "BLYP", "program": "our DFT code", "caution": "Some of these results are doubtful; see the notes after them.", "values": {"magnetic order": "ferrimagnetic", "net spin moment": 4.0, "spin moment of Fe": 3.46}, "volume_above_measured_percent": 5.8, "vCPU_hours": 17, "longest_run": "Our DFT code, BLYP relaxation (80 atoms, 4×4×4 k-mesh, spin-polarised, 9 steps): 6.6 min on 16 vCPUs (AMD EPYC)"}, {"method": "PBE", "program": "our DFT code", "caution": "Some of these results are doubtful; see the notes after them.", "values": {"magnetic order": "ferrimagnetic", "net spin moment": 4.0, "spin moment of Fe": 3.47}, "volume_above_measured_percent": 2.9, "vCPU_hours": 17, "longest_run": "Our DFT code, PBE relaxation (80 atoms, 4×4×4 k-mesh, spin-polarised, 7 steps): 6.0 min on 16 vCPUs (AMD EPYC)", "notes_on_the_results": {"notes": ["Its relaxed structure has space group Fdd2."]}}, {"method": "PBEsol", "program": "our DFT code", "qualified_as": {"magnetic order": "undecided", "net spin moment": "in its own antiferromagnetic order"}, "values": {"magnetic order": "antiferromagnetic", "net spin moment": 0.0, "spin moment of Fe": 3.44}, "volume_above_measured_percent": -1.1, "vCPU_hours": 7.3, "longest_run": "Our DFT code, PBEsol single point (80 atoms, 5×5×5 k-mesh, spin-polarised): 4.4 min on 16 vCPUs (Intel Xeon)"}, {"method": "revPBE", "program": "our DFT code", "caution": "Some of these results are doubtful; see the notes after them.", "values": {"magnetic order": "ferrimagnetic", "net spin moment": 4.0, "spin moment of Fe": 3.48}, "volume_above_measured_percent": 5.3, "vCPU_hours": 16, "longest_run": "Our DFT code, revPBE relaxation (80 atoms, 3×3×3 k-mesh, spin-polarised, 9 steps): 4.9 min on 16 vCPUs (AMD EPYC)"}, {"method": "RPBE", "program": "our DFT code", "caution": "Some of these results are doubtful; see the notes after them.", "values": {"magnetic order": "ferrimagnetic", "net spin moment": 4.0, "spin moment of Fe": 3.49}, "volume_above_measured_percent": 6.1, "vCPU_hours": 17, "longest_run": "Our DFT code, RPBE relaxation (80 atoms, 3×3×3 k-mesh, spin-polarised, 8 steps): 6.0 min on 16 vCPUs (Intel Xeon)"}], "GGAs with dispersion forces": [{"method": "BEEF-vdW", "program": "VASP 6.6.1", "qualified_as": {"net spin moment": "in its own antiferromagnetic order"}, "caution": "Some of these results are doubtful; see the notes after them.", "values": {"magnetic order": "antiferromagnetic", "net spin moment": 0.0, "spin moment of Fe": 3.49}, "volume_above_measured_percent": 3.9}, {"method": "optB86b-vdW", "program": "VASP 6.6.1", "qualified_as": {"net spin moment": "in its own antiferromagnetic order"}, "values": {"magnetic order": "antiferromagnetic", "net spin moment": 0.0, "spin moment of Fe": 3.45}, "volume_above_measured_percent": 0.8}, {"method": "optB88-vdW", "program": "VASP 6.6.1", "qualified_as": {"magnetic order": "undecided", "net spin moment": "in its own antiferromagnetic order"}, "caution": "Some of these results are doubtful; see the notes after them.", "values": {"magnetic order": "antiferromagnetic", "net spin moment": 0.0, "spin moment of Fe": 3.42}, "volume_above_measured_percent": 1.9}, {"method": "PBE+D3", "program": "our DFT code", "caution": "Some of these results are doubtful; see the notes after them.", "values": {"magnetic order": "ferrimagnetic", "net spin moment": 4.0, "spin moment of Fe": 3.46}, "volume_above_measured_percent": 0.5, "vCPU_hours": 18, "longest_run": "Our DFT code, PBE+D3 single point with band energies (80 atoms, 4×4×4 k-mesh, bands at 51 k-points, spin-polarised): 9.0 min on 16 vCPUs (AMD EPYC)"}, {"method": "rev-vdW-DF2", "program": "VASP 6.6.1", "qualified_as": {"magnetic order": "undecided", "net spin moment": "in its own antiferromagnetic order"}, "values": {"magnetic order": "antiferromagnetic", "net spin moment": 0.0, "spin moment of Fe": 3.45}, "volume_above_measured_percent": 0.8}, {"method": "revPBE+D3", "program": "our DFT code", "qualified_as": {"magnetic order": "undecided"}, "caution": "Some of these results are doubtful; see the notes after them.", "values": {"magnetic order": "ferrimagnetic", "net spin moment": 4.0, "spin moment of Fe": 3.47}, "volume_above_measured_percent": 0.3, "vCPU_hours": 23, "longest_run": "Our DFT code, revPBE+D3 single point with band energies (80 atoms, 4×4×4 k-mesh, bands at 51 k-points, spin-polarised): 18 min on 16 vCPUs (Intel Xeon)"}, {"method": "rVV10", "program": "VASP 6.6.1", "qualified_as": {"net spin moment": "in its own antiferromagnetic order"}, "values": {"magnetic order": "antiferromagnetic", "net spin moment": 0.0, "spin moment of Fe": 3.43}, "volume_above_measured_percent": 3.4}, {"method": "vdW-DF-cx", "program": "VASP 6.6.1", "qualified_as": {"magnetic order": "undecided", "net spin moment": "in its own antiferromagnetic order"}, "values": {"magnetic order": "antiferromagnetic", "net spin moment": 0.0, "spin moment of Fe": 3.45}, "volume_above_measured_percent": -0.2}, {"method": "vdW-DF2", "program": "VASP 6.6.1", "qualified_as": {"net spin moment": "in its own antiferromagnetic order"}, "values": {"magnetic order": "antiferromagnetic", "net spin moment": 0.0, "spin moment of Fe": 3.45}, "volume_above_measured_percent": 7.2}, {"method": "vdW-DF3-opt2", "program": "VASP 6.6.1", "qualified_as": {"magnetic order": "undecided", "net spin moment": "in its own antiferromagnetic order"}, "values": {"magnetic order": "antiferromagnetic", "net spin moment": 0.0, "spin moment of Fe": 3.45}, "volume_above_measured_percent": 0.3}], "meta-GGAs": [{"method": "LAK", "program": "VASP 6.6.1", "qualified_as": {"net spin moment": "in its own antiferromagnetic order"}, "values": {"magnetic order": "antiferromagnetic", "net spin moment": 0.0, "spin moment of Fe": 3.56}, "volume_above_measured_percent": 1.5}, {"method": "MS2", "program": "VASP 6.6.1", "qualified_as": {"net spin moment": "in its own antiferromagnetic order"}, "values": {"magnetic order": "antiferromagnetic", "net spin moment": 0.0, "spin moment of Fe": 3.48}, "volume_above_measured_percent": -0.4}, {"method": "r²SCAN", "program": "our DFT code", "qualified_as": {"magnetic order": "undecided"}, "caution": "Some of these results are doubtful; see the notes after them.", "values": {"magnetic order": "ferrimagnetic", "net spin moment": 4.0, "spin moment of Fe": 3.53}, "volume_above_measured_percent": -0.3, "vCPU_hours": 23, "longest_run": "Our DFT code, r²SCAN single point (80 atoms, 4×4×4 k-mesh, spin-polarised): 20 min on 16 vCPUs (Intel Xeon)"}, {"method": "r²SCAN", "program": "VASP 6.6.1", "qualified_as": {"magnetic order": "undecided"}, "caution": "Some of these results are doubtful; see the notes after them.", "values": {"magnetic order": "ferrimagnetic", "net spin moment": 0.0, "spin moment of Fe": 3.53}, "volume_above_measured_percent": -0.2}, {"method": "r²SCAN+D3", "program": "our DFT code", "qualified_as": {"magnetic order": "undecided"}, "caution": "Some of these results are doubtful; see the notes after them.", "values": {"magnetic order": "ferrimagnetic", "net spin moment": 4.0, "spin moment of Fe": 3.53}, "volume_above_measured_percent": -1.3, "vCPU_hours": 20, "longest_run": "Our DFT code, r²SCAN+D3 relaxation (80 atoms, 3×3×3 k-mesh, spin-polarised, 5 steps): 8.4 min on 16 vCPUs (AMD EPYC)"}, {"method": "r²SCAN+D4", "program": "our DFT code", "qualified_as": {"magnetic order": "undecided"}, "caution": "Some of these results are doubtful; see the notes after them.", "values": {"magnetic order": "ferrimagnetic", "net spin moment": 4.0, "spin moment of Fe": 3.53}, "volume_above_measured_percent": -1.1, "vCPU_hours": 18, "longest_run": "Our DFT code, r²SCAN+D4 relaxation (80 atoms, 4×4×4 k-mesh, spin-polarised, 5 steps): 5.6 min on 16 vCPUs (AMD EPYC)"}, {"method": "r²SCAN+rVV10", "program": "our DFT code", "qualified_as": {"magnetic order": "undecided"}, "caution": "Some of these results are doubtful; see the notes after them.", "values": {"magnetic order": "ferrimagnetic", "net spin moment": 4.0, "spin moment of Fe": 3.53}, "volume_above_measured_percent": -1.1, "vCPU_hours": 18, "longest_run": "Our DFT code, r²SCAN+rVV10 relaxation (80 atoms, 3×3×3 k-mesh, spin-polarised, 6 steps): 5.0 min on 16 vCPUs (AMD EPYC)"}], "functionals with a Hubbard U": [{"method": "PBE+U", "program": "our DFT code", "qualified_as": {"net spin moment": "in its own antiferromagnetic order"}, "values": {"magnetic order": "antiferromagnetic", "net spin moment": 0.0, "spin moment of Fe": 3.54}, "volume_above_measured_percent": 3.8, "vCPU_hours": 24, "longest_run": "Our DFT code, PBE+U search for the lowest filling of the orbitals (80 atoms, 2×2×2 k-mesh, spin-polarised, light settings): 25 min on 16 vCPUs (Intel Xeon)"}, {"method": "r²SCAN+U", "program": "our DFT code", "qualified_as": {"magnetic order": "undecided"}, "values": {"magnetic order": "ferrimagnetic", "net spin moment": 0.0, "spin moment of Fe": 3.56}, "volume_above_measured_percent": 0.3, "vCPU_hours": 51, "longest_run": "Our DFT code, r²SCAN+U search for the lowest filling of the orbitals (80 atoms, 2×2×2 k-mesh, spin-polarised, light settings): 47 min on 16 vCPUs (Intel Xeon)"}], "hybrid functionals": [{"method": "B3LYP", "program": "our DFT code", "qualified_as": {"magnetic order": "undecided"}, "values": {"magnetic order": "ferrimagnetic", "net spin moment": 4.0, "spin moment of Fe": 3.55}, "volume_above_measured_percent": 2.5, "vCPU_hours": 63, "longest_run": "Our DFT code, r²SCAN single point (80 atoms, 4×4×4 k-mesh, spin-polarised): 20 min on 16 vCPUs (Intel Xeon)"}, {"method": "HSE06", "program": "our DFT code", "qualified_as": {"magnetic order": "undecided"}, "values": {"magnetic order": "ferrimagnetic", "net spin moment": 4.0, "spin moment of Fe": 3.58}, "volume_above_measured_percent": 0.1, "vCPU_hours": 58, "longest_run": "Our DFT code, HSE06 single point (80 atoms, 2×2×2 k-mesh, spin-polarised): 21 min on 32 vCPUs (AMD EPYC)"}, {"method": "HSE06+D3", "program": "our DFT code", "qualified_as": {"magnetic order": "undecided"}, "caution": "Some of these results are doubtful; see the notes after them.", "values": {"magnetic order": "ferrimagnetic", "net spin moment": 4.0, "spin moment of Fe": 3.57}, "volume_above_measured_percent": -2.4, "vCPU_hours": 69, "longest_run": "Our DFT code, HSE06+D3 single point (80 atoms, 2×2×2 k-mesh, spin-polarised): 30 min on 32 vCPUs (Intel Xeon)"}, {"method": "HSEsol", "program": "our DFT code", "qualified_as": {"magnetic order": "undecided"}, "values": {"magnetic order": "ferrimagnetic", "net spin moment": 4.0, "spin moment of Fe": 3.56}, "volume_above_measured_percent": -2.3, "vCPU_hours": 267, "longest_run": "Our DFT code, HSEsol relaxation (80 atoms, 2×2×2 k-mesh, spin-polarised, 9 steps): 3.2 h on 32 vCPUs (Intel Xeon)"}, {"method": "PBE0", "program": "our DFT code", "qualified_as": {"magnetic order": "undecided"}, "values": {"magnetic order": "ferrimagnetic", "net spin moment": 4.0, "spin moment of Fe": 3.58}, "volume_above_measured_percent": 0.0, "vCPU_hours": 77, "longest_run": "Our DFT code, PBE0 single point (80 atoms, 2×2×2 k-mesh, spin-polarised): 37 min on 32 vCPUs (Intel Xeon)"}, {"method": "r²SCAN0", "program": "our DFT code", "qualified_as": {"magnetic order": "undecided"}, "values": {"magnetic order": "ferrimagnetic", "net spin moment": 4.0, "spin moment of Fe": 3.61}, "volume_above_measured_percent": -1.7, "vCPU_hours": 202, "longest_run": "Our DFT code, r²SCAN0 relaxation (80 atoms, 2×2×2 k-mesh, spin-polarised, 8 steps): 2.5 h on 32 vCPUs (Intel Xeon)"}, {"method": "r²SCANh", "program": "our DFT code", "qualified_as": {"magnetic order": "undecided"}, "values": {"magnetic order": "ferrimagnetic", "net spin moment": 4.0, "spin moment of Fe": 3.57}, "volume_above_measured_percent": -0.9, "vCPU_hours": 111, "longest_run": "Our DFT code, r²SCANh relaxation (80 atoms, 2×2×2 k-mesh, spin-polarised, 7 steps): 48 min on 32 vCPUs (AMD EPYC)"}]}, "without_a_value": [{"methods": ["SCAN in VASP"], "why": "Our set-up doesn't run it."}, {"methods": ["revTPSS in VASP"], "why": "It gave no result. It was stopped before it finished."}, {"methods": ["OFR2 in VASP"], "why": "Our set-up doesn't run it."}], "notes_on_the_results": {"notes_on_several_methods": [{"methods": ["BLYP", "PBE", "revPBE", "RPBE", "BEEF-vdW", "optB88-vdW", "PBE+D3", "revPBE+D3", "r²SCAN", "r²SCAN+D3", "r²SCAN+D4", "r²SCAN+rVV10"], "note": "The order that is lowest in the list has no final run to set against this one, so the pattern of the opposed spins is in doubt."}, {"methods": ["BLYP", "PBE", "revPBE", "RPBE", "PBE+D3", "revPBE+D3", "r²SCAN in our DFT code", "r²SCAN+D3", "r²SCAN+D4", "r²SCAN+rVV10", "B3LYP", "HSE06", "HSE06+D3", "HSEsol", "PBE0", "r²SCAN0", "r²SCANh"], "note": "Its ground state is ferrimagnetic by opposed spins, unequal in size or number, on sites that are all alike in the starting structure."}, {"methods": ["PBE+D3", "revPBE+D3", "r²SCAN+D3", "HSE06+D3"], "note": "D3's coefficients change steeply with this crystal's size, which may have given it a false cell, energy, modulus or magnetic order."}]}}